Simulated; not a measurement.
{"formula": "Ca4AsS2Cl", "space_group": "I4/mmm", "property": "effective masses", "method": {"name": "r²SCAN without spin–orbit coupling or phonons, as the bare bands' conductivity masses, averaged over each edge's carriers at 300 K", "program": "The DFT code and BoltzTraP2 26.3.1", "known_error": "In our tests against HSE06 with spin–orbit coupling, r²SCAN's mean masses were 8% off for the electrons of 12 semiconductors and 13% off for the holes of nine, which were mostly too light."}, "notes": ["A carrier's mass is the harmonic mean over directions.", "The distance to the next band is the least at one k-point, among the states within 0.1 eV of the edge.", "Spin–orbit coupling splits a degenerate valence top, and can make the holes' density-of-states mass lighter.", "Coordinates of k are in the reciprocal axes of the conventional cell.", "The remaining notes are on the crystal's structure and ground state.", "The gap in r²SCAN is typically 20 to 30% too narrow, by our tests."], "values": {"electron_mass_mₑ": 0.43, "electron_masses_by_direction_mₑ": {"in the ab plane": 0.39, "along c": 0.53}, "electron_density_of_states_mass_mₑ": 0.77, "effective_density_of_conduction_states_at_300_K_per_cm3": 1.7e+19, "conduction_bottom_at": "Γ", "distance_to_the_next_conduction_band_eV": 0.0, "hole_mass_mₑ": 0.7, "hole_masses_by_direction_mₑ": {"in the ab plane": 0.6, "along c": 1.0}, "hole_density_of_states_mass_mₑ": 1.1, "effective_density_of_valence_states_at_300_K_per_cm3": 2.9e+19, "valence_top_at": "zone-boundary point k = (0, 0, 1)", "distance_to_the_next_valence_band_eV": 0.0}, "structure": {"cell": {"a": 5.771, "c": 11.702}, "sites": [["Ca", "4c", 0, 0.5, 0], ["Ca", "4e", 0, 0, 0.2403], ["As", "2a", 0, 0, 0], ["S", "4d", 0, 0.5, 0.25], ["Cl", "2b", 0, 0, 0.5]], "relaxed_in": "r²SCAN", "starting_structure": "a calculated one from the Alexandria database"}, "ground_state": {"method": "r²SCAN", "program": "dft", "energy_above_hull_meV_per_atom": 20, "magnetic_order": "none"}, "notes_on_the_results": {"notes": ["Two bands meet at the valence top, to within 5 meV."]}, "run_times": {"this_property": ["r²SCAN single point with band energies, 2 runs (8 atoms, 75 k-points): 10 s (bands at 30 k-points) and 37 s (bands at 103 k-points) on 4 vCPUs (Intel Xeon).", "r²SCAN single point with band energies, 4 runs (8 atoms, 75 k-points): from 5 s (bands at 158 k-points) to 18 s (bands at 189 k-points) on 16 vCPUs (Intel Xeon), summing to 52 s.", "BoltzTraP2, band interpolation and Boltzmann transport (8 atoms, 6 bands, 456 irreducible k-points): 12 s on 4 vCPUs (Intel Xeon).", "Together these used 18 vCPU-minutes."]}}